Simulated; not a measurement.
{"material": "amorphous SiO₂/largely crystalline HfO₂ with an oxide layer of 75% Yb and 25% Ti", "family": "dipole layers between amorphous silica and largely crystalline hafnia", "design": {"dopant": "Ti", "codopant": "Yb", "share": 75}, "added_cations_1e14_per_cm2": {"Ti": 1.81, "Yb": 5.44}, "method": "Learned potentials made this structure. NEP89 quenched the two films, and PET-MAD relaxed them, and then, with every mass set to 25 u, melted the middle of the stack at 5000 K, held it at 3200 K for 4.5 ps, cooled it to 1400 K in 9 ps and then to 100 K, and relaxed it. r²SCAN in VASP at 420 eV (PAW, Γ point, dipole correction) then relaxed it for up to 12 steps, towards 0.12 eV/Å. Atoms tagged 0 stayed where the potentials put them, and those tagged 2 moved as one body. A threshold shift is the vacuum step of a blank, which is the same stack with a layer of HfO₂, less this stack's. The learned potential is poor for open 4f shells, so it melted Lu in place of Yb, and only the DFT relaxation tells the two apart. There Yb is trivalent, with its 4f electrons held in the core, so their levels are left out of the gap. Our DFT code has no PAW file of Eu, Gd or Yb with 4f in the core, so VASP calculated these cells. The undoped ones are our DFT code's.", "check_against_measurements": "This method missed its check: for six elements, differences between mean shifts were 0.32 V off, where 0.25 was allowed and predicting no change gives 0.44. That supports a large change's direction, and not its size. The other quantities are unchecked. Measured with Ti alone, in other stacks: about +0.25 V for 1 nm of its oxide (Maeng et al., Applied Physics Letters 96, 082905, 2010). No measured shift was compared for Yb.", "limits": "There is no silicon channel, gate metal or fixed charge, and the layer was put at the interface by hand. The potentials have no explicit long-range electrostatics. PET-MAD's energies favour large dipoles more than r²SCAN's do, so it probably exaggerates differences between layers. The slab's free faces can set its gap. The melt's height is fixed by an assumed volume for each oxide, which the added thickness mostly repeats.", "note": "This is one small glass. Its step scatters from glass to glass by 0.6 to 1.2 V, depending on the layer, so only the mean of many is a prediction. A state's shares are of its weight inside VASP's PAW spheres, and another division would give other shares.", "zero_of_the_shifts": "The blank only adds HfO₂ to HfO₂, which should shift nothing, yet its vacuum step lies 0.26 ± 0.05 V from that of the stack with no layer, for an unknown cause. So the zero of these shifts is unsure by about that much, and those from the blank were mostly more negative than the measured ones. This layer's mean shift is negative from the blank and positive from the stack with no layer, so the calculation doesn't show which way it moves a threshold.", "threshold_shift_of_all_cells_V": {"mean": -0.137, "standard_error": 0.068, "cells": 126, "mean_from_the_stack_with_no_layer": 0.123}, "r2SCAN": {"vacuum_step_hafnia_less_silica_eV": -1.329, "slab_gap_eV": 3.281, "highest_filled_state_shares": {"O": 0.95, "Si": 0.0, "Hf": 0.01, "Yb": 0.02, "Ti": 0.02}, "lowest_empty_state_shares": {"O": 0.09, "Si": 0.0, "Hf": 0.05, "Yb": 0.03, "Ti": 0.83}, "threshold_shift_V": -0.346, "largest_force_left_eV_per_angstrom": 0.438, "dopants": {"Ti": {"effective_coordination_number": 4.0, "oxygen_bond_angstrom": 1.851, "share_of_its_oxygens_on_Si": 0.33, "share_of_its_oxygens_on_Hf": 0.56}, "Yb": {"effective_coordination_number": 5.36, "oxygen_bond_angstrom": 2.191, "share_of_its_oxygens_on_Si": 0.29, "share_of_its_oxygens_on_Hf": 0.71}}, "Si_O_Si_bridges": 43, "oxygens_on_one_Si": 10, "O_O_bonds": 0}, "structure_from_the_learned_potentials": {"cell_angstrom": [10.5, 10.5, 29.0], "elements": "O O O Si O O O Si Si Si O O O O Si O O O O O O O O O O Si Si O O O Si Si O Si O O Si O O O Si Si Si O Si O O Si O O O O O O O O Si O Si O O Si Si O Si O Si Si O Si O O O Hf O O Hf O O Hf O O O Hf O O Hf Hf Hf O O Hf Hf O O O Hf Hf O O O O O O O Hf O Hf Hf Hf O O O O O O O Hf O O Hf O O Hf O Hf O O O Hf Hf O Hf O O O O O O O O Hf Hf O Yb Ti Yb O O O O Yb O O O Ti O O Yb O O O Yb O Yb", "tags": "100111011010110110000010100110101110001000001010011100100010110000110111221221111112122221112211212222122111121212221111221121111111212112222121111111111111111111111", "positions_angstrom": [[7.015, 9.036, 12.322], [8.244, 7.063, 5.099], [1.873, 1.411, 6.918], [2.82, 5.095, 11.123], [8.982, 6.608, 11.76], [2.326, 6.163, 10.05], [1.326, 9.439, 7.187], [7.798, 5.757, 11.083], [9.818, 2.669, 9.576], [7.905, 9.722, 8.394], [6.571, 2.388, 12.319], [9.821, 8.393, 6.377], [6.481, 6.163, 11.96], [0.477, 2.53, 10.693], [4.308, 3.884, 6.307], [0.615, 0.053, 11.861], [6.04, 3.102, 9.786], [9.495, 9.501, 8.724], [7.973, 9.884, 5.183], [5.726, 4.216, 5.584], [7.394, 2.097, 5.451], [3.8, 10.243, 7.412], [10.365, 0.096, 14.584], [7.485, 3.846, 7.5], [7.559, 5.863, 9.476], [7.238, 3.66, 5.887], [0.405, 1.994, 6.667], [8.408, 2.029, 10.152], [7.92, 4.197, 11.536], [1.698, 5.361, 7.654], [5.098, 7.034, 12.034], [2.68, 9.256, 8.035], [3.74, 3.979, 10.442], [1.599, 9.386, 11.137], [8.574, 0.682, 12.763], [7.784, 0.582, 7.513], [1.443, 4.853, 6.123], [3.001, 4.612, 5.613], [1.622, 4.443, 11.947], [8.394, 4.509, 5.109], [8.338, 4.94, 8.358], [3.43, 1.327, 7.308], [1.965, 6.646, 8.593], [0.536, 7.417, 8.65], [6.103, 9.381, 10.994], [4.382, 4.26, 7.911], [9.465, 4.236, 9.294], [0.031, 8.687, 7.78], [7.431, 8.528, 7.356], [2.233, 9.649, 9.619], [0.832, 6.682, 13.136], [5.14, 8.062, 10.78], [0.649, 3.451, 6.03], [0.347, 5.81, 5.32], [7.001, 9.607, 9.677], [4.195, 2.248, 6.22], [9.213, 5.822, 5.635], [9.158, 5.789, 7.262], [7.192, 2.816, 10.893], [9.852, 1.128, 5.787], [0.455, 8.21, 10.989], [1.177, 2.861, 12.177], [8.248, 0.815, 5.959], [3.086, 7.684, 7.974], [8.273, 8.459, 5.94], [10.147, 2.132, 8.063], [10.302, 7.462, 12.244], [4.519, 3.284, 9.228], [3.798, 1.894, 8.78], [9.931, 10.399, 12.982], [3.468, 6.237, 15.433], [3.787, 6.028, 12.083], [9.215, 1.066, 21.626], [5.291, 9.903, 22.326], [1.227, 0.978, 16.713], [4.017, 2.76, 23.524], [5.49, 6.223, 22.014], [5.291, 2.769, 19.818], [9.538, 8.011, 21.101], [4.193, 4.457, 19.245], [6.47, 5.268, 17.628], [9.054, 7.482, 15.409], [5.305, 0.552, 17.196], [2.911, 7.786, 23.27], [6.973, 1.902, 14.889], [1.123, 4.436, 21.831], [5.384, 2.69, 21.984], [7.844, 1.023, 23.162], [0.453, 6.432, 21.814], [9.016, 1.331, 16.678], [5.136, 9.559, 20.054], [7.139, 0.71, 16.407], [2.67, 4.439, 23.133], [3.472, 9.74, 23.719], [8.735, 3.554, 21.301], [7.321, 6.857, 21.034], [0.052, 2.634, 22.09], [5.176, 0.811, 19.101], [6.09, 8.171, 22.815], [6.939, 6.011, 23.511], [3.877, 4.343, 21.488], [6.405, 4.409, 21.607], [5.02, 3.843, 14.468], [8.805, 9.544, 23.124], [1.216, 8.381, 22.361], [10.302, 2.256, 15.48], [0.267, 6.059, 17.631], [0.321, 4.369, 18.862], [5.0, 5.138, 16.066], [8.066, 7.645, 22.685], [0.12, 8.789, 17.308], [9.213, 2.693, 23.643], [3.706, 6.118, 18.059], [1.54, 2.769, 23.696], [1.641, 6.194, 23.575], [1.195, 0.777, 22.155], [6.814, 5.77, 15.041], [1.553, 10.256, 18.172], [7.282, 1.059, 18.761], [5.308, 6.075, 19.927], [10.302, 9.873, 21.562], [3.944, 7.813, 21.612], [0.221, 9.767, 19.628], [2.493, 2.572, 17.253], [6.228, 0.08, 23.901], [6.544, 0.495, 13.23], [1.494, 7.064, 19.96], [0.027, 2.455, 19.794], [3.029, 1.098, 18.657], [10.194, 7.592, 19.054], [7.447, 5.671, 19.396], [8.961, 3.866, 15.269], [7.977, 4.337, 23.009], [8.614, 3.999, 18.583], [6.508, 0.962, 21.597], [0.628, 3.447, 17.024], [2.275, 3.899, 19.004], [6.738, 2.776, 23.492], [9.369, 6.069, 23.021], [3.894, 0.964, 21.648], [4.096, 6.051, 23.533], [8.544, 2.307, 19.649], [2.77, 1.159, 23.294], [8.346, 7.035, 18.335], [7.248, 7.835, 14.082], [3.787, 2.372, 13.941], [2.13, 6.98, 16.911], [4.274, 3.625, 17.305], [5.481, 0.258, 11.462], [4.677, 0.882, 14.054], [9.815, 5.706, 20.102], [7.214, 3.771, 13.947], [9.65, 8.721, 13.184], [7.099, 9.733, 15.028], [2.809, 8.771, 17.939], [10.337, 8.816, 15.434], [1.5, 8.245, 15.228], [2.645, 2.208, 12.492], [3.877, 7.798, 19.501], [5.056, 7.649, 13.514], [2.685, 8.936, 12.203], [0.2, 2.623, 13.442], [2.736, 7.447, 13.658], [2.599, 2.638, 15.27], [8.527, 5.622, 16.438]]}, "structure_after_r2SCAN": {"cell_angstrom": [10.5, 10.5, 29.0], "elements": "O O O Si O O O Si Si Si O O O O Si O O O O O O O O O O Si Si O O O Si Si O Si O O Si O O O Si Si Si O Si O O Si O O O O O O O O Si O Si O O Si Si O Si O Si Si O Si O O O Hf O O Hf O O Hf O O O Hf O O Hf Hf Hf O O Hf Hf O O O Hf Hf O O O O O O O Hf O Hf Hf Hf O O O O O O O Hf O O Hf O O Hf O Hf O O O Hf Hf O Hf O O O O O O O O Hf Hf O Yb Ti Yb O O O O Yb O O O Ti O O Yb O O O Yb O Yb", "tags": "100111011010110110000010100110101110001000001010011100100010110000110111221221111112122221112211212222122111121212221111221121111111212112222121111111111111111111111", "positions_angstrom": [[7.009, 8.946, 12.298], [8.244, 7.063, 5.099], [1.873, 1.411, 6.918], [2.803, 5.066, 11.11], [8.969, 6.612, 11.669], [2.288, 6.142, 10.054], [1.326, 9.439, 7.187], [7.778, 5.728, 11.065], [9.814, 2.667, 9.556], [7.905, 9.722, 8.394], [6.547, 2.309, 12.256], [9.821, 8.393, 6.377], [6.484, 6.125, 11.993], [0.485, 2.506, 10.646], [4.308, 3.884, 6.307], [0.651, 0.087, 11.865], [6.04, 3.083, 9.753], [9.495, 9.501, 8.724], [7.973, 9.884, 5.183], [5.726, 4.216, 5.584], [7.394, 2.097, 5.451], [3.8, 10.243, 7.412], [10.163, 0.116, 14.544], [7.485, 3.846, 7.5], [7.514, 5.834, 9.465], [7.238, 3.66, 5.887], [0.405, 1.994, 6.667], [8.407, 2.015, 10.111], [7.889, 4.163, 11.518], [1.698, 5.361, 7.654], [5.085, 6.984, 12.014], [2.68, 9.256, 8.035], [3.75, 3.979, 10.428], [1.605, 9.426, 11.097], [8.528, 0.633, 12.568], [7.784, 0.582, 7.513], [1.443, 4.853, 6.123], [3.001, 4.612, 5.613], [1.64, 4.375, 11.945], [8.394, 4.509, 5.109], [8.338, 4.94, 8.358], [3.43, 1.327, 7.308], [1.965, 6.646, 8.593], [0.536, 7.417, 8.65], [6.1, 9.303, 10.966], [4.382, 4.26, 7.911], [9.462, 4.242, 9.303], [0.031, 8.687, 7.78], [7.431, 8.528, 7.356], [2.24, 9.692, 9.593], [0.831, 6.666, 12.962], [5.156, 7.976, 10.734], [0.649, 3.451, 6.03], [0.347, 5.81, 5.32], [7.006, 9.583, 9.675], [4.195, 2.248, 6.22], [9.213, 5.822, 5.635], [9.158, 5.789, 7.262], [7.182, 2.771, 10.853], [9.852, 1.128, 5.787], [0.427, 8.29, 10.905], [1.209, 2.787, 12.112], [8.248, 0.815, 5.959], [3.086, 7.684, 7.974], [8.273, 8.459, 5.94], [10.147, 2.132, 8.063], [10.284, 7.478, 12.12], [4.518, 3.279, 9.217], [3.798, 1.894, 8.78], [9.895, 10.423, 12.9], [3.3, 6.038, 15.148], [3.778, 5.995, 12.054], [9.11, 1.108, 21.244], [5.187, 9.945, 21.945], [1.085, 1.026, 16.54], [3.913, 2.802, 23.142], [5.386, 6.266, 21.632], [5.178, 2.755, 19.487], [9.428, 8.07, 20.714], [4.307, 4.491, 18.886], [6.288, 4.927, 17.661], [9.031, 7.32, 15.165], [5.309, 0.522, 16.926], [2.806, 7.828, 22.889], [7.139, 1.81, 14.792], [1.018, 4.478, 21.449], [5.28, 2.732, 21.602], [7.74, 1.066, 22.78], [0.349, 6.475, 21.432], [8.991, 1.576, 16.928], [5.13, 9.563, 19.72], [7.17, 0.655, 16.345], [2.566, 4.481, 22.752], [3.367, 9.783, 23.337], [8.615, 3.616, 20.865], [7.24, 6.871, 20.695], [-0.052, 2.676, 21.709], [5.122, 0.833, 18.831], [5.986, 8.214, 22.434], [6.835, 6.053, 23.129], [3.772, 4.386, 21.106], [6.301, 4.451, 21.225], [5.008, 3.767, 14.309], [8.7, 9.587, 22.742], [1.112, 8.423, 21.979], [10.264, 2.309, 15.361], [0.083, 6.071, 17.314], [0.378, 4.525, 18.69], [4.909, 5.116, 15.894], [7.961, 7.687, 22.304], [-0.151, 8.869, 17.051], [9.109, 2.735, 23.262], [3.865, 6.16, 17.611], [1.435, 2.811, 23.314], [1.537, 6.237, 23.193], [1.09, 0.82, 21.774], [6.734, 5.724, 15.033], [1.504, 10.178, 17.845], [7.191, 0.972, 18.542], [5.23, 6.168, 19.618], [10.198, 9.916, 21.18], [3.84, 7.856, 21.23], [0.192, 9.795, 19.291], [2.431, 2.572, 17.075], [6.124, 0.122, 23.52], [6.547, 0.415, 13.172], [1.283, 6.85, 19.52], [0.106, 2.57, 19.502], [2.982, 1.001, 18.344], [9.96, 7.606, 18.704], [7.458, 5.49, 19.253], [8.916, 3.809, 15.097], [7.872, 4.379, 22.627], [8.729, 4.076, 18.161], [6.403, 1.004, 21.215], [0.633, 3.527, 16.801], [2.333, 4.057, 18.648], [6.634, 2.818, 23.11], [9.265, 6.112, 22.64], [3.79, 1.006, 21.266], [3.991, 6.094, 23.151], [8.707, 2.241, 18.897], [2.666, 1.202, 22.913], [8.161, 6.952, 18.071], [7.174, 7.738, 14.046], [3.797, 2.304, 13.824], [2.053, 6.779, 16.699], [4.204, 3.556, 16.995], [5.451, 0.16, 11.456], [4.75, 0.84, 14.03], [9.623, 5.743, 19.811], [7.15, 3.717, 13.847], [9.675, 8.732, 13.087], [7.159, 9.653, 14.993], [2.68, 8.634, 17.639], [10.235, 8.717, 15.199], [1.456, 8.206, 15.136], [2.67, 2.104, 12.356], [3.999, 7.851, 19.111], [5.01, 7.623, 13.488], [2.693, 8.924, 12.133], [0.224, 2.542, 13.373], [2.698, 7.432, 13.578], [2.548, 2.541, 15.094], [8.546, 5.51, 16.317]]}, "run_times": ["melt and quench of 2 cells with the learned potential PET-MAD, 64 runs (165 atoms): 2,220 to 6,643 s each on 4 vCPUs (AMD EPYC, Intel Xeon).", "r²SCAN relaxation in VASP, 127 runs (165 atoms): 1,233 to 15,288 s each on 16 vCPUs (AMD EPYC, Intel Xeon).", "HSE06 single point in VASP, 4 runs (165 atoms): 1,239 to 1,842 s each on 16 vCPUs (AMD EPYC, Intel Xeon)."]}